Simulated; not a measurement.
{"formula": "NdTaO4", "space_group": "P2/c", "property": "lattice thermal conductivity", "of": {"temperature_K": 300}, "method": {"name": "the phonons' Boltzmann equation with three-phonon, four-phonon and isotope scattering, and wave-like tunnelling between branches, on forces from r²SCAN", "program": "Our DFT code, phono3py 4.13 and FourPhonon 1.3, with our own scripts for the force constants", "known_error": "In our test of r²SCAN near 300 K on 44 crystals that are bonded in three dimensions, it lay typically 13% above single crystals' measured values and 50% above polycrystals', and one in ten was off by a factor of 2."}, "notes": ["The crystal is taken as perfectly ordered, and any mixing of its elements on one kind of site, as in a solid solution, would usually lower the conductivity, and greatly if their masses differ widely.", "The conductivity is a mean over directions, for the perfect lattice as it is at 0 K, whether or not that survives to this temperature.", "The force constants were fitted to the forces in 118 randomly displaced supercells, with Born charges found by perturbation theory in our DFT code with r²SCAN.", "The strongest bonds set the cubic forces' share, which says little of a loosely held atom.", "The carriers' medians are weighted by the heat that each mode carries, and that of the free path needn't be the product of the other two. These medians follow whichever modes still carry the heat, so more scattering can raise them.", "Branches are counted from the lowest at each wavevector.", "The phonons' mesh has 729 wavevectors, and a listed mode's share of the heat is that of all its equivalent wavevectors together. The modes nearest Γ also stand for the longer waves that the mesh misses, so their shares, and those of the lowest frequencies, depend on the mesh.", "Tunnelling between branches is in the conductivity, and is left out of the shares of the heat and of the medians.", "The 4f levels of Nd, which scatter phonons and hold heat in a real crystal, are left out.", "Wavevectors q are in the reciprocal axes of the conventional cell.", "Our tests of these vibrations against measurement had no crystal with a partly filled 4f shell in the core.", "The values leave out spin–orbit coupling.", "The remaining notes are on the crystal's structure and ground state.", "Nd is calculated as trivalent, with its 4f electrons held in the core, so their moment and levels are left out. Its PAW file is pslibrary's, regenerated with an added f projector that was set by agreement with VASP.", "The gap in r²SCAN is usually too narrow, but the 4f levels that are left out, above all Pr's and Tb's, can really lie inside a wide gap, and make the real one narrower still.", "The ground state's values with spin–orbit coupling are our DFT code's without it, plus the changes that VASP finds in r²SCAN, since our DFT code can't add it with our PAW files that hold 4f electrons in the core."], "structure": {"cell": {"a": 5.249, "b": 5.609, "c": 5.436, "beta": 96.68}, "sites": [["Nd", "2e", 0, 0.2357, 0.25], ["Ta", "2f", 0.5, 0.6875, 0.25], ["O", "4g", 0.2574, 0.0935, 0.6107], ["O", "4g", 0.2752, 0.4384, 0.9903]], "relaxed_in": "r²SCAN", "starting_structure": "a calculated one from the Materials Project"}, "values": {"conductivity_W_per_m_K": 7.1, "conductivity_by_axis_W_per_m_K": {"a": 7.6, "b": 5.8, "c": 7.8}, "principal_conductivities_W_per_m_K": [5.8, 7.3, 8.2], "isotopically_pure_conductivity_W_per_m_K": 7.1, "conductivity_in_100_nm_grains_W_per_m_K": 4.7, "conductivity_by_axis_within_one_100_nm_grain_W_per_m_K": {"a": 4.9, "b": 3.9, "c": 5.3}, "frequency_below_which_heat_is_carried_in_100_nm_grains_cm-1": {"50%": 85, "90%": 346}, "percent_of_heat_by_the_lowest_three_branches_in_100_nm_grains": 60, "lattice_thermal_diffusivity_mm2_per_s": 3.0, "isochoric_heat_capacity_MJ_per_m3_K": 2.4, "heat_carriers": {"median_free_path_nm": 37, "median_speed_km_per_s": 2.8, "median_lifetime_ps": 12, "percent_of_heat_capacity_that_carries_half_the_heat": 1.1}, "frequency_below_which_heat_is_carried_cm-1": {"50%": 63, "90%": 240}, "percent_of_heat_by_frequency_cm-1": {"0 to 50": 36, "50 to 100": 36, "100 to 150": 13, "150 to 200": 4, "200 to 250": 1, "250 to 300": 2, "300 to 350": 2, "350 to 400": 1, "400 to 450": 1, "over 450": 4}, "percent_of_heat_by_branch": {"1": 21, "2": 27, "3": 25, "4": 3, "5": 3, "6": 2, "7 to 36": 19}, "modes_that_carry_the_most_heat": [{"branch": 3, "at": "q = (1/9, 0, 0)", "equivalent_wavevectors": 2, "frequency_cm-1": 43, "speed_km_per_s": 6.0, "lifetime_ps": 64, "percent_of_heat": 4.5}, {"branch": 3, "at": "q = (0, 0, 1/9)", "equivalent_wavevectors": 2, "frequency_cm-1": 41, "speed_km_per_s": 5.9, "lifetime_ps": 47, "percent_of_heat": 3.1}, {"branch": 2, "at": "q = (0, 1/9, 0)", "equivalent_wavevectors": 2, "frequency_cm-1": 21, "speed_km_per_s": 3.2, "lifetime_ps": 99, "percent_of_heat": 1.9}, {"branch": 3, "at": "q = (0, 1/9, 0)", "equivalent_wavevectors": 2, "frequency_cm-1": 32, "speed_km_per_s": 4.8, "lifetime_ps": 43, "percent_of_heat": 1.8}, {"branch": 3, "at": "q = (0, 1/9, 1/9)", "equivalent_wavevectors": 4, "frequency_cm-1": 52, "speed_km_per_s": 5.3, "lifetime_ps": 20, "percent_of_heat": 1.8}, {"branch": 1, "at": "q = (1/9, 1/9, 0)", "equivalent_wavevectors": 4, "frequency_cm-1": 27, "speed_km_per_s": 2.8, "lifetime_ps": 59, "percent_of_heat": 1.6}, {"branch": 2, "at": "q = (1/9, 1/9, 0)", "equivalent_wavevectors": 4, "frequency_cm-1": 30, "speed_km_per_s": 3.0, "lifetime_ps": 45, "percent_of_heat": 1.4}, {"branch": 1, "at": "q = (0, 1/9, 1/9)", "equivalent_wavevectors": 4, "frequency_cm-1": 27, "speed_km_per_s": 2.9, "lifetime_ps": 48, "percent_of_heat": 1.4}], "heat_capacity_weighted_anharmonic_linewidth_percent_of_frequency": 1.8, "cubic_forces_at_classical_thermal_displacements_percent_of_harmonic": 14, "four_phonon_percent_of_heat_carrying_phonons_scattering": 4, "tunnelling_percent_of_conductivity": 4}, "ground_state": {"method": "r²SCAN", "program": "our DFT code", "energy_above_hull_meV_per_atom": 0, "magnetic_order_without_4f_moments": "none"}, "notes_on_the_results": {"notes": ["The direction of the lowest principal value lies along b.", "The conductivity would be 4% higher without four-phonon scattering, and unchanged in the relaxation-time approximation.", "Our own correction for the longest sound waves, which phono3py's mesh samples poorly, gives 13% of the conductivity.", "The grains' walls are taken to scatter every phonon. The conductivity in grains includes 0.28 W/(m K) of tunnelling, which was calculated again with the walls' scattering added to the modes' widths. The values by axis within one grain include tunnelling.", "Tunnelling isn't calculated again for the mean values without four-phonon scattering and with one isotope of each element, but is held at 0.28 W/(m K).", "By the fitted force constants, the lowest optical mode at Γ is 107 cm⁻¹, with 58% of its kinetic energy on Ta and 37% on Nd; and the lowest mode of the waves that double the cell, at q = (0, 1/2, 0), is 70 cm⁻¹, with 51% of its kinetic energy on Ta and 42% on Nd. A mode can be low because its atoms are heavy, so these shares needn't show which atom is held most loosely.", "A separate calculation of its harmonic spectrum, by frozen waves, found no imaginary mode at its own wavevectors."]}, "run_times": {"this_property": ["Drawing of randomly displaced supercells: 2 s on 4 vCPUs (Intel Xeon).", "Our DFT code, r²SCAN single point, 82 runs: from 12 s (36 atoms, 6 k-points) to 35 s (48 atoms, 2×2×2 k-mesh) on 4 vCPUs (AMD EPYC), summing to 27 min.", "Our DFT code, r²SCAN single point, 40 runs: from 7 s (60 atoms, 6 k-points) to 18 s (60 atoms, 12 k-points) on 16 vCPUs (AMD EPYC), summing to 6.8 min.", "Our DFT code, r²SCAN DFPT permittivity and Born charges with their ground state (12 atoms, 60 k-points, 96-point k-mesh for the field's response in a reduced basis, 192-point k-mesh for the sum of the electric susceptibility): 97 s on 16 vCPUs (AMD EPYC).", "phono3py and FourPhonon, phonon Boltzmann transport with three-phonon scattering and randomly sampled four-phonon processes, after a fit of force constants to given forces (12 atoms, 729 three-phonon q-points): 6.5 min on 16 vCPUs (AMD EPYC).", "Together these used 5.8 vCPU-hours."]}}